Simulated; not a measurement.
{"formula": "Ba3Fe2IrO9", "space_group": "P-3m1", "property": "altermagnetism and spin splitting", "method": {"name": "r²SCAN+U (U = 2.5 eV on Fe)", "program": "dft", "known_error": "Its classing of a given order agreed with a second analysis for all 137 antiferromagnets in our tests, so it is as sure as the calculated order and structure."}, "notes": ["These values belong to the calculated collinear order, which may well not be the real one, and another order would have others.", "In the calculated order, spins are opposed in all of the Fe–Fe pairs at 3.86 Å and in none of the Fe–Ir pairs at 4.13 Å. The real crystal's pattern can be another.", "The values leave out spin–orbit coupling.", "The remaining notes are on the crystal's structure and ground state.", "The magnetic orders were compared without spin–orbit coupling, which is strong on Ir, and can change which is lowest.", "r²SCAN+U can choose the wrong magnetic order, or give one to a crystal that really has none."], "caution": "The crystal's structure or ground state is in some doubt; see the notes after the results.", "structure": {"cell": {"a": 5.705, "c": 7.004}, "sites": [["Ba", "1a", 0, 0, 0], ["Ba", "2d", "1/3", "2/3", 0.3348], ["Fe", "2d", "1/3", "2/3", 0.8558], ["Ir", "1b", 0, 0, 0.5], ["O", "3e", 0.5, 0, 0], ["O", "6i", 0.1612, 0.8388, 0.6597]], "relaxed_in": "r²SCAN+U (U = 2.5 eV on Fe)", "starting_structure": "a calculated one from the Alexandria database"}, "values": {"is_altermagnet": false, "largest_spin_moment_within_a_sphere_μB": 3.83}, "ground_state": {"method": "r²SCAN+U", "program": "dft", "energy_above_hull_meV_per_atom": 9, "magnetic_order": "antiferromagnetic"}, "notes_on_the_results": {"notes": ["It isn't an altermagnet, since a translation takes one spin's atoms to the other's, which makes the two spins' bands the same at every k-point. None of the orders that were searched is one.", "The remaining notes are on the crystal's structure and ground state.", "The crystal lies 9 meV per atom above another structure of this formula, one built by analogy with a form of Ba₃Fe₂TiO₉, in space group P6_3mc.", "The crystal has moments on Ir, which has no U, and in our tests on such compounds the gap in r²SCAN+U was typically a third of HSE06's."]}}